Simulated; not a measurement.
{"material": "amorphous SiO₂/largely crystalline HfO₂ with an oxide layer of 50% Al and 50% Ba", "family": "dipole layers between amorphous silica and largely crystalline hafnia", "design": {"dopant": "Ba", "codopant": "Al", "share": 50}, "added_cations_1e14_per_cm2": {"Al": 3.63, "Ba": 3.63}, "method": "Learned potentials made this structure. NEP89 quenched the two films, and PET-MAD relaxed them, and then, with every mass set to 25 u, melted the middle of the stack at 5000 K, held it at 3200 K for 4.5 ps, cooled it to 1400 K in 9 ps and then to 100 K, and relaxed it. r²SCAN at 500 eV (PAW, Γ point, dipole correction) then relaxed it for up to 12 steps, towards 0.12 eV/Å. Atoms tagged 0 stayed where the potentials put them, and those tagged 2 moved as one body. The undoped stacks' and crystalline oxides' values were calculated beforehand in the DFT code, with the same PAW files. A threshold shift is the vacuum step of a blank, which is the same stack with a layer of HfO₂, less this stack's.", "check_against_measurements": "This method missed its check: for six elements, differences between mean shifts were 0.32 V off, where 0.25 was allowed and predicting no change gives 0.44. That supports a large change's direction, and not its size. The other quantities are unchecked. Measured with Al alone, in other stacks: +40 mV for each 10¹⁴/cm² (Suarez-Segovia et al., IEEE Electron Device Letters), and +0.12 V for 0.56 nm of its oxide (Zheng et al., IEEE Transactions on Electron Devices, 2022). No measured shift was compared for Ba.", "limits": "There is no silicon channel, gate metal or fixed charge, and the layer was put at the interface by hand. The potentials have no explicit long-range electrostatics. PET-MAD's energies favour large dipoles more than r²SCAN's do, so it probably exaggerates differences between layers. The slab's free faces can set its gap. The melt's height is fixed by an assumed volume for each oxide, which the added thickness mostly repeats.", "note": "This is one small glass. Its step scatters from glass to glass by 0.6 to 1.2 V, depending on the layer, so only the mean of many is a prediction. A state's shares are as the DFT code divides it among the atoms, and another division would give other shares.", "zero_of_the_shifts": "The blank only adds HfO₂ to HfO₂, which should shift nothing, yet its vacuum step lies 0.26 ± 0.05 V from that of the stack with no layer, for an unknown cause. So the zero of these shifts is unsure by about that much, and those from the blank were mostly more negative than the measured ones.", "threshold_shift_of_all_cells_V": {"mean": -0.695, "standard_error": 0.081, "cells": 128, "mean_from_the_stack_with_no_layer": -0.43}, "r2SCAN": {"vacuum_step_hafnia_less_silica_eV": -0.328, "slab_gap_eV": 3.749, "highest_filled_state_shares": {"O": 0.94, "Si": 0.0, "Hf": 0.04, "Al": 0.0, "Ba": 0.02}, "lowest_empty_state_shares": {"O": 0.6, "Si": 0.13, "Hf": 0.19, "Al": 0.02, "Ba": 0.06}, "threshold_shift_V": -0.406, "largest_force_left_eV_per_angstrom": 0.093, "dopants": {"Al": {"effective_coordination_number": 4.29, "oxygen_bond_angstrom": 1.813, "share_of_its_oxygens_on_Si": 0.2, "share_of_its_oxygens_on_Hf": 0.73}, "Ba": {"effective_coordination_number": 4.26, "oxygen_bond_angstrom": 2.59, "share_of_its_oxygens_on_Si": 0.42, "share_of_its_oxygens_on_Hf": 0.68}}, "Si_O_Si_bridges": 44, "oxygens_on_one_Si": 8, "O_O_bonds": 0}, "structure_from_the_learned_potentials": {"cell_angstrom": [10.5, 10.5, 29.0], "elements": "O O Si O O O O O O O Si O O O Si Si O O Si Si O O Si Si O O Si O Si Si O Si Si Si Si Si O Si Si O Si O Si O O O O O Si O O O O O O Si O O O O O O O Si O O Si O O O O O O Hf Hf Hf O O O Hf O O O O O Hf O O O Hf Hf Hf O O O Hf O O O O O Hf O O O O O O O Hf O O O O Hf O Hf O O Hf Hf O O O Hf O O O O O Hf O Hf Hf Hf Hf O Hf O O O Hf O Hf Al Al O O O O O Al O O Ba Ba Al Ba O Ba O O", "tags": "101000101101001011110110100000111000111111111010111100001000001000010111221122212111221111121222212112122121221211111212211122222221111211122221111111111111111111", "positions_angstrom": [[8.378, 8.724, 10.003], [10.096, 2.97, 6.068], [2.477, 1.01, 13.942], [10.276, 7.886, 8.191], [8.275, 9.634, 7.548], [0.673, 5.413, 7.309], [8.183, 4.545, 10.503], [6.567, 9.819, 5.403], [1.216, 6.541, 9.835], [1.274, 1.309, 12.794], [7.968, 6.648, 6.417], [0.361, 8.053, 16.013], [10.433, 0.871, 7.612], [6.603, 4.826, 8.409], [2.744, 6.092, 13.594], [10.237, 1.318, 6.058], [3.395, 2.975, 11.09], [8.919, 1.994, 12.876], [8.1, 1.143, 11.764], [1.244, 7.333, 11.279], [8.426, 7.992, 5.561], [3.575, 0.432, 10.394], [4.465, 3.938, 11.868], [3.906, 7.888, 7.967], [2.421, 8.523, 11.383], [9.047, 0.356, 5.433], [1.273, 0.52, 8.443], [5.052, 3.951, 6.587], [8.095, 9.594, 5.935], [8.754, 8.41, 8.499], [5.546, 4.301, 10.748], [2.796, 9.52, 10.173], [3.325, 1.977, 9.825], [2.573, 0.771, 5.903], [4.541, 2.48, 7.038], [5.128, 10.182, 6.068], [2.397, 9.99, 14.63], [0.04, 2.434, 12.769], [8.857, 8.641, 11.558], [2.13, 5.542, 14.972], [6.702, 5.186, 9.999], [3.982, 0.972, 13.24], [5.498, 1.606, 13.377], [1.577, 6.351, 12.48], [10.352, 8.065, 11.555], [2.347, 10.496, 7.339], [8.859, 10.235, 11.906], [4.578, 6.407, 7.818], [9.204, 3.33, 10.073], [10.396, 3.235, 11.261], [6.494, 6.652, 10.494], [8.36, 1.913, 10.321], [7.896, 7.128, 7.986], [5.435, 1.147, 6.75], [3.135, 2.264, 6.242], [9.962, 4.317, 7.03], [7.91, 7.939, 12.617], [4.354, 2.448, 8.644], [2.32, 7.533, 7.728], [6.473, 6.124, 6.06], [8.878, 5.3, 6.307], [1.109, 0.936, 5.223], [3.945, 8.626, 9.411], [0.96, 6.769, 8.203], [9.624, 3.639, 8.477], [4.681, 8.892, 6.953], [5.628, 5.337, 7.21], [1.827, 1.875, 9.172], [3.78, 10.468, 5.144], [0.161, 0.372, 15.842], [0.128, 3.202, 14.158], [1.325, 9.836, 9.533], [5.785, 5.723, 21.846], [7.04, 2.221, 23.427], [8.847, 3.918, 18.357], [3.233, 0.54, 18.462], [8.508, 5.725, 22.032], [5.786, 2.222, 21.845], [5.748, 0.472, 23.802], [0.177, 6.083, 16.019], [5.746, 7.478, 23.801], [4.593, 0.801, 20.078], [6.152, 1.54, 14.815], [1.866, 3.968, 19.847], [0.493, 3.974, 23.793], [9.624, 7.473, 22.32], [9.827, 0.508, 20.209], [1.668, 9.751, 17.927], [8.511, 6.924, 16.597], [0.531, 2.27, 16.128], [8.404, 0.594, 18.546], [7.042, 9.22, 23.427], [7.264, 0.063, 16.997], [3.26, 2.224, 22.041], [5.788, 9.218, 21.843], [9.622, 3.973, 22.319], [0.494, 0.473, 23.794], [9.91, 7.478, 20.212], [8.51, 9.222, 22.033], [5.142, 3.825, 20.033], [4.331, 9.288, 18.374], [4.372, 7.476, 22.331], [6.905, 7.784, 19.344], [8.189, 7.471, 23.85], [2.934, 3.973, 23.853], [4.551, 7.437, 20.243], [5.746, 3.976, 23.802], [10.03, 5.739, 18.288], [8.187, 3.973, 23.845], [1.785, 9.222, 23.427], [9.871, 3.983, 16.529], [0.492, 7.473, 23.794], [1.878, 0.556, 20.044], [4.572, 1.269, 17.155], [5.749, 5.756, 19.663], [5.343, 3.182, 13.012], [0.819, 2.271, 19.705], [0.536, 5.717, 21.837], [7.003, 0.333, 19.938], [1.786, 5.721, 23.426], [7.041, 5.723, 23.427], [1.891, 7.646, 19.697], [1.907, 2.12, 17.799], [4.713, 6.048, 18.004], [9.623, 0.474, 22.321], [3.258, 9.226, 22.041], [2.934, 0.474, 23.856], [3.258, 5.725, 22.04], [0.533, 2.221, 21.839], [8.189, 0.472, 23.848], [4.374, 0.474, 22.332], [9.793, 3.837, 20.121], [8.633, 7.262, 18.488], [0.552, 9.317, 19.678], [5.713, 9.266, 19.794], [4.374, 3.976, 22.33], [9.834, 6.169, 14.345], [3.262, 7.445, 18.17], [5.292, 9.497, 15.152], [0.535, 9.218, 21.839], [8.506, 2.222, 22.033], [1.787, 2.223, 23.425], [2.932, 7.473, 23.854], [0.983, 5.757, 19.665], [1.343, 9.454, 16.177], [5.991, 2.108, 19.998], [6.517, 0.961, 12.199], [2.933, 8.242, 16.368], [7.342, 2.537, 18.816], [9.385, 9.236, 18.375], [3.694, 7.426, 13.788], [5.758, 0.418, 16.136], [9.866, 2.017, 18.092], [1.989, 5.888, 17.803], [3.653, 3.933, 16.885], [8.599, 8.955, 15.119], [3.755, 8.752, 14.951], [5.471, 8.28, 11.923], [2.358, 2.11, 15.111], [8.251, 4.906, 13.397], [7.524, 5.362, 18.875], [3.756, 5.111, 12.701]]}, "structure_after_r2SCAN": {"cell_angstrom": [10.5, 10.5, 29.0], "elements": "O O Si O O O O O O O Si O O O Si Si O O Si Si O O Si Si O O Si O Si Si O Si Si Si Si Si O Si Si O Si O Si O O O O O Si O O O O O O Si O O O O O O O Si O O Si O O O O O O Hf Hf Hf O O O Hf O O O O O Hf O O O Hf Hf Hf O O O Hf O O O O O Hf O O O O O O O Hf O O O O Hf O Hf O O Hf Hf O O O Hf O O O O O Hf O Hf Hf Hf Hf O Hf O O O Hf O Hf Al Al O O O O O Al O O Ba Ba Al Ba O Ba O O", "tags": "101000101101001011110110100000111000111111111010111100001000001000010111221122212111221111121222212112122121221211111212211122222221111211122221111111111111111111", "positions_angstrom": [[8.427, 8.789, 10.001], [10.096, 2.97, 6.068], [2.699, 1.162, 13.663], [10.276, 7.886, 8.191], [8.275, 9.634, 7.548], [0.673, 5.413, 7.309], [8.089, 4.345, 10.525], [6.567, 9.819, 5.403], [1.283, 6.455, 9.775], [1.496, 1.429, 12.517], [7.968, 6.648, 6.417], [0.431, 8.357, 15.654], [10.433, 0.871, 7.612], [6.603, 4.826, 8.409], [2.987, 6.08, 13.477], [10.237, 1.318, 6.058], [3.479, 2.964, 11.093], [9.158, 1.96, 12.759], [8.4, 1.022, 11.676], [1.335, 7.215, 11.22], [8.426, 7.992, 5.561], [3.577, 0.414, 10.372], [4.606, 3.904, 11.824], [3.906, 7.888, 7.967], [2.38, 8.513, 11.363], [9.047, 0.356, 5.433], [1.273, 0.52, 8.443], [5.052, 3.951, 6.587], [8.095, 9.594, 5.935], [8.754, 8.41, 8.499], [5.359, 4.603, 10.618], [2.773, 9.512, 10.17], [3.333, 1.97, 9.83], [2.573, 0.771, 5.903], [4.541, 2.48, 7.038], [5.128, 10.182, 6.068], [2.556, 10.13, 14.284], [0.234, 2.509, 12.541], [8.999, 8.6, 11.527], [2.29, 5.694, 14.864], [6.747, 5.197, 9.996], [4.246, 1.068, 13.045], [5.811, 1.558, 13.177], [1.922, 6.174, 12.258], [10.365, 7.774, 11.475], [2.347, 10.496, 7.339], [9.289, 10.184, 11.837], [4.578, 6.407, 7.818], [9.222, 3.276, 10.025], [10.497, 3.29, 11.08], [6.816, 6.674, 10.493], [8.557, 1.77, 10.222], [7.896, 7.128, 7.986], [5.435, 1.147, 6.75], [3.135, 2.264, 6.242], [9.962, 4.317, 7.03], [7.973, 8.105, 12.62], [4.354, 2.448, 8.644], [2.32, 7.533, 7.728], [6.473, 6.124, 6.06], [8.878, 5.3, 6.307], [1.109, 0.936, 5.223], [3.936, 8.617, 9.41], [0.96, 6.769, 8.203], [9.624, 3.639, 8.477], [4.681, 8.892, 6.953], [5.628, 5.337, 7.21], [1.837, 1.873, 9.169], [3.78, 10.468, 5.144], [0.332, 0.666, 15.46], [0.346, 3.396, 13.847], [1.31, 9.831, 9.521], [5.937, 6.14, 21.395], [7.192, 2.638, 22.977], [8.987, 4.287, 17.907], [3.361, 0.892, 18.066], [8.66, 6.142, 21.582], [5.938, 2.639, 21.395], [5.9, 0.889, 23.352], [0.41, 6.375, 15.678], [5.898, 7.895, 23.351], [4.769, 1.208, 19.606], [6.485, 1.541, 14.618], [2.016, 4.337, 19.477], [0.645, 4.391, 23.343], [9.777, 7.89, 21.87], [9.976, 0.903, 19.77], [1.813, 10.109, 17.52], [8.552, 7.233, 16.158], [0.707, 2.544, 15.774], [8.543, 0.974, 18.246], [7.194, 9.637, 22.977], [7.112, 0.082, 17.065], [3.413, 2.641, 21.591], [5.941, 9.636, 21.393], [9.775, 4.39, 21.869], [0.646, 0.89, 23.344], [10.053, 7.854, 19.754], [8.662, 9.64, 21.583], [5.328, 4.233, 19.559], [4.482, 9.671, 17.929], [4.524, 7.893, 21.881], [7.109, 8.142, 19.006], [8.342, 7.889, 23.4], [3.087, 4.391, 23.403], [4.723, 7.875, 19.776], [5.899, 4.393, 23.352], [10.198, 6.111, 17.822], [8.34, 4.39, 23.395], [1.937, 9.639, 22.976], [9.946, 4.322, 16.067], [0.645, 7.89, 23.344], [2.024, 0.933, 19.643], [4.668, 1.619, 16.736], [5.958, 6.185, 19.245], [5.778, 3.082, 12.608], [0.972, 2.658, 19.293], [0.688, 6.134, 21.387], [7.205, 0.812, 19.697], [1.938, 6.138, 22.975], [7.194, 6.14, 22.976], [2.031, 8.033, 19.335], [2.051, 2.496, 17.426], [4.93, 6.441, 17.584], [9.776, 0.891, 21.871], [3.41, 9.643, 21.591], [3.086, 0.891, 23.406], [3.411, 6.142, 21.589], [0.685, 2.638, 21.389], [8.342, 0.889, 23.398], [4.526, 0.891, 21.882], [9.947, 4.242, 19.664], [8.779, 7.634, 18.028], [0.705, 9.677, 19.25], [5.964, 9.716, 19.279], [4.527, 4.393, 21.88], [10.171, 6.334, 13.96], [3.458, 7.792, 17.88], [5.389, 9.641, 14.898], [0.687, 9.636, 21.389], [8.658, 2.64, 21.582], [1.939, 2.64, 22.975], [3.085, 7.891, 23.404], [1.11, 6.126, 19.266], [1.474, 9.708, 15.807], [6.149, 2.52, 19.572], [6.825, 0.743, 12.1], [2.998, 8.444, 16.048], [7.47, 2.9, 18.323], [9.535, 9.626, 17.938], [3.902, 7.448, 13.572], [5.805, 0.533, 15.944], [9.997, 2.376, 17.662], [2.204, 6.217, 17.526], [3.863, 4.264, 16.656], [8.665, 9.373, 14.88], [3.88, 8.863, 14.656], [5.659, 8.399, 11.713], [2.561, 2.276, 14.801], [8.448, 4.938, 13.563], [7.707, 5.736, 18.446], [4.003, 4.881, 12.96]]}, "run_times": ["melt and quench of 2 cells with the learned potential PET-MAD, 64 runs (162 atoms): 2,515 to 5,271 s each on 4 vCPUs (AMD EPYC, Intel Xeon).", "r²SCAN relaxation, 128 runs (162 atoms): 84 to 915 s each on 16 vCPUs (AMD EPYC, Intel Xeon).", "HSE06 single point, 4 runs (162 atoms): 379 to 1,149 s each on 16 vCPUs (AMD EPYC, Intel Xeon)."]}